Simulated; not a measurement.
{"formula": "Ba2CaWO6", "space_group": "I4/m", "property": "phonon spectrum", "method": {"name": "harmonic phonons by finite displacements in r²SCAN", "program": "The DFT code for the forces and phonopy 4.13 for the interpolation, with our own scripts for the force constants and sums", "known_error": "In our tests of r²SCAN on insulators without moments, the highest optical frequency at Γ, without any longitudinal shift, was typically 1.3% from the measured one (91 crystals) and the entropy at 298 K 1.2% (62), with nine in ten within about 6 and 4%, but one soft polar mode was 30% too low."}, "notes": ["The force constants are from frozen waves at 4 distinct wavevectors, on a superlattice that is at least 11 Å across.", "The LO–TO splitting is from Born charges and ε∞ found by perturbation theory with r²SCAN.", "The sums over the modes are given whether or not the crystal survives to each temperature, and leave out anharmonicity and thermal expansion.", "An instability between the calculated wavevectors could be missed, as could a weak one to a uniform strain.", "The Debye temperature is that of a Debye spectrum with the same mean frequency, and can lie far from the usual one, which rests on the sound waves.", "Wavevectors q are in the reciprocal axes of the conventional cell.", "The values leave out spin–orbit coupling.", "The remaining notes are on the crystal's structure and ground state.", "In a wide-gap oxide of Ti, V, Nb, Ta, Mo or W, the gap in r²SCAN is typically 0 to 15% below the measured edge of absorption, by our tests."], "caution": "Some of these results are doubtful; see the notes after them.", "values": {"has_imaginary_modes": false, "highest_frequency_cm-1": 829, "optical_frequencies_at_gamma_cm-1": [31, 31, 101, 101, 102, 102, 105, 111, 112, 204, 204, 220, 254, 254, 255, 304, 305, 305, 411, 411, 413, 578, 578, 581, 589, 590, 829], "frequencies_at_zone_boundary_cm-1": {"q = (1/2, 1/2, 0)": [55, 71, 78, 79, 79, 99, 99, 105, 124, 126, 181, 187, 213, 222, 234, 251, 254, 260, 348, 349, 385, 389, 427, 445, 571, 572, 591, 592, 705, 820], "q = (1/2, 0, 1/2)": [68, 75, 76, 78, 83, 89, 116, 121, 123, 131, 150, 151, 194, 238, 248, 267, 270, 279, 305, 313, 396, 400, 405, 445, 562, 564, 603, 604, 730, 823], "q = (0, 0, 1)": [72, 72, 74, 74, 75, 81, 101, 101, 125, 155, 179, 179, 207, 207, 243, 250, 260, 260, 345, 345, 385, 385, 433, 444, 569, 569, 589, 596, 707, 820]}, "dispersion_cm-1": {"(ζ, 0, 0)": {"ζ = 0": [0, 0, 0, 31, 31, 101, 101, 102, 105, 111, 112, 134, 204, 207, 220, 254, 255, 294, 304, 305, 405, 411, 411, 413, 578, 581, 589, 590, 718, 829], "ζ = 1/2*": [61, 65, 75, 85, 86, 93, 112, 121, 125, 135, 138, 151, 208, 237, 240, 263, 269, 281, 305, 332, 374, 399, 432, 432, 563, 582, 583, 605, 730, 823], "ζ = 1": [72, 72, 74, 74, 75, 81, 101, 101, 125, 155, 179, 179, 207, 207, 243, 250, 260, 260, 345, 345, 385, 385, 433, 444, 569, 569, 589, 596, 707, 820]}, "(ζ, ζ, 0)": {"ζ = 0": [0, 0, 0, 31, 31, 101, 101, 102, 105, 111, 112, 134, 204, 207, 220, 254, 255, 294, 304, 305, 405, 411, 411, 413, 578, 581, 589, 590, 718, 829], "ζ = 1/4*": [29, 54, 69, 89, 90, 91, 97, 103, 108, 125, 135, 155, 219, 222, 227, 257, 258, 264, 318, 319, 402, 404, 417, 428, 576, 579, 585, 594, 721, 826], "ζ = 1/2": [55, 71, 78, 79, 79, 99, 99, 105, 124, 126, 181, 187, 213, 222, 234, 251, 254, 260, 348, 349, 385, 389, 427, 445, 571, 572, 591, 592, 705, 820]}, "(0, 0, ζ)": {"ζ = 0": [0, 0, 0, 31, 31, 101, 101, 102, 102, 105, 111, 139, 204, 204, 220, 254, 254, 296, 305, 305, 411, 411, 411, 413, 578, 578, 589, 590, 719, 829], "ζ = 1/2*": [52, 52, 76, 85, 85, 91, 102, 102, 118, 118, 126, 154, 213, 213, 231, 258, 259, 259, 318, 318, 402, 402, 420, 429, 574, 574, 589, 593, 715, 825], "ζ = 1": [72, 72, 74, 74, 75, 81, 101, 101, 125, 155, 179, 179, 207, 207, 243, 250, 260, 260, 345, 345, 385, 385, 433, 444, 569, 569, 589, 596, 707, 820]}}, "density_of_states": {"bin_width_cm-1": 50, "percent_of_modes": [1, 19, 16, 4, 10, 10, 6, 6, 8, 0, 0, 11, 2, 0, 3, 0, 3]}, "mean_frequency_cm-1": 296, "mean_frequency_by_element_cm-1": {"Ba": 92, "Ca": 265, "W": 190, "O": 386}, "debye_temperature_of_the_mean_frequency_K": 567, "widest_gap_cm-1": 114, "branch_groups": [{"branches": 12, "range_cm-1": [0, 187], "kinetic_energy_percent": {"Ba": 49, "O": 32, "W": 17}}, {"branches": 12, "range_cm-1": [194, 445], "kinetic_energy_percent": {"O": 69, "Ca": 23}}, {"branches": 4, "range_cm-1": [559, 610], "kinetic_energy_percent": {"O": 98}}, {"branches": 1, "range_cm-1": [705, 730], "kinetic_energy_percent": {"O": 95}}, {"branches": 1, "range_cm-1": [819, 829], "kinetic_energy_percent": {"O": 99}}], "zero_point_energy_meV_per_atom": 55.0, "vibrational_free_energy_meV_per_atom": {"50 K": 55, "100 K": 52, "200 K": 38, "298 K": 15, "600 K": -92, "1000 K": -290}, "vibrational_entropy_J_per_K_mol_atoms": {"50 K": 2.8, "100 K": 8.4, "200 K": 18.1, "298 K": 25.7, "600 K": 41.2, "1000 K": 53.5}, "isochoric_heat_capacity_J_per_K_mol_atoms": {"50 K": 5.4, "100 K": 10.9, "200 K": 17.2, "298 K": 20.4, "600 K": 23.5, "1000 K": 24.4}, "isochoric_specific_heat_at_298_K_J_per_g_K": 0.342, "mean_on_site_force_constant_N_per_m": {"Ba": 86, "Ca": 177, "W": 586, "O": 183}, "rms_displacement_along_one_axis_at_298_K_Å": null, "rms_displacement_along_one_axis_at_0_K_Å": null, "rms_displacement_by_axis_at_298_K_Å": null}, "structure": {"cell": {"a": 5.928, "c": 8.44}, "sites": [["Ba", "4d", 0, 0.5, 0.25], ["Ca", "2a", 0, 0, 0], ["W", "2b", 0, 0, 0.5], ["O", "4e", 0, 0, 0.2716], ["O", "8h", 0.2442, 0.2998, 0]], "relaxed_in": "r²SCAN", "starting_structure": "a measured one from the Crystallography Open Database"}, "measured": ["The measured highest Raman-active phonon that isn't an LO mode is 834 cm⁻¹, by Raman spectroscopy, on a polycrystal (Andrews et al., Dalton Transactions, 2015).", "A measured frequency includes anharmonicity, which a harmonic one leaves out, and a mode that the measurement doesn't see can lie higher."], "ground_state": {"method": "r²SCAN", "program": "dft", "energy_above_hull_meV_per_atom": 0, "magnetic_order": "none"}, "notes_on_the_results": {"notes": ["No mode is imaginary at the wavevectors that were calculated. Between them the interpolation dips to 8i cm⁻¹ in a few modes, which is probably its own error.", "The optical frequencies at Γ are without the shift of the longitudinal modes, which takes none above the highest.", "The zone's boundary is listed only where a wave doubles the cell. The softest mode there has 57% of its kinetic energy on O and 43% on Ba. O moves furthest.", "The displacements are unsettled and may be far off, and the sums at 50 to 200 K are less sure than the rest, since they rest on the longest waves, which the interpolation makes too soft.", "The dispersion's lines are in the reciprocal axes of the conventional cell, and run from Γ up to the wave that doubles the primitive cell. A point with * is interpolated, which is least sure for the lowest branches, and can make a real mode imaginary. At ζ = 0 the longitudinal modes have their shift for that direction. Here the interpolation may well make the lowest modes too soft."]}, "run_times": {"this_property": ["r²SCAN single point, 13 runs (10 atoms, 128 k-points): 9 to 25 s each on 4 vCPUs (AMD EPYC), summing to 3.8 min.", "r²SCAN single point, 34 runs (20 atoms, 64 k-points): 9 to 16 s each on 16 vCPUs (AMD EPYC), summing to 7.5 min.", "r²SCAN DFPT permittivity and Born charges with their ground state (10 atoms, 4×4×4 k-mesh, further k-points of its own for the field's response): 8 s on 16 vCPUs (AMD EPYC).", "phonopy, phonon spectrum and thermal properties from given force constants (10 atoms): 6 s on 4 vCPUs (AMD EPYC).", "phonopy, phonon density of states from given force constants (10 atoms): 4 s on 4 vCPUs (AMD EPYC).", "phonopy, phonon dispersion from given force constants (10 atoms): 3 s on 4 vCPUs (AMD EPYC).", "Together these used 2.3 vCPU-hours."]}}